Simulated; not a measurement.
{"formula": "Pd2RhTe4", "space_group": "C2/m", "property": "surface energy and work function", "of": {"face": "(1 0 0)", "termination": "Pd, with Te at 1.16 Å beneath it as cut"}, "method": {"name": "r²SCAN on a slab", "program": "dft", "known_error": "In our r²SCAN tests, work functions were 0.2 eV too low on average and up to 0.7 (37 faces of 16 crystals), and five elements' mean surface energies within 21% of measurement; compounds' are untested."}, "notes": ["The surface stress is rough: in our test on one face of a metal, it went from 0.8 to 1.9 N/m with the mesh and the thickness.", "The cut breaks 21.1 Pd–Te (2.75 to 2.84 Å) and 7.0 Pd–Rh (3.01 Å) bonds per nm², for the two new faces together.", "The slab is bare and stoichiometric. A learned potential (PET-OMat) chose its cut and starting positions, from which r²SCAN relaxed it. A reconstruction may have been missed, and no other thickness was tried.", "The values leave out spin–orbit coupling."], "caution": "Some of these results are doubtful; see the notes after them.", "values": {"surface_energy_J_per_m2": 0.16, "work_function_eV": 4.9, "tensile_surface_stress_averaged_over_directions_N_per_m": -0.2, "outer_atoms_move_out_from_slab_middle_A": {"Pd": -2.41}}, "structure": {"cell": {"a": 13.006, "b": 4.103, "c": 6.931, "beta": 119.86}, "sites": [["Pd", "4i", 0.2656, 0, 0.2876], ["Rh", "2a", 0, 0, 0], ["Te", "4i", 0.1105, 0, 0.449], ["Te", "4i", 0.3687, 0, 0.0191]], "relaxed_in": "r²SCAN", "starting_structure": "a calculated one from the Alexandria database", "slab": {"atoms": 21, "thickness_A": 16.9, "surface_cell": {"a": 4.1, "b": 6.93, "gamma": 90.0}}}, "ground_state": {"method": "r²SCAN", "program": "dft", "energy_above_hull_meV_per_atom": 51, "magnetic_order": "none"}, "notes_on_the_results": {"notes": ["Relaxing forms new Pd–Te bonds of 2.74 Å in place of severed ones.", "It moves Pd atoms by up to 2.4 Å, so the values are of a face that has rearranged, and may no longer end as it was cut.", "The atoms of so soft a crystal can stay where the learned potential left them, with forces under the limit, so the outer atoms' moves are unsure."]}, "run_times": {"this_property": ["The learned potential PET-OMat, first guess at the structure, which DFT may not use (7 atoms): 6 s on 4 vCPUs (AMD EPYC).", "The learned potential PET-OMat, screening and relaxations of candidate slabs, 3 runs (at most 112 atoms): from 33 s (1 face) to 2.9 min (16 faces) on 16 vCPUs (AMD EPYC), summing to 4.2 min.", "r²SCAN relaxation in a fixed cell, 3 runs (cell with vacuum, 5 steps): from 42 s (21 atoms, 54 k-points) to 93 s (28 atoms, 36 k-points) on 16 vCPUs (Intel Xeon), summing to 3.6 min.", "r²SCAN single point, 6 runs: from 30 s (7 atoms, 1,344 k-points) to 64 s (28 atoms, 64 k-points, cell with vacuum) on 16 vCPUs (Intel Xeon), summing to 4.8 min.", "Together these used 3.4 vCPU-hours.", "These runs were for 3 cuts of its faces together."]}}